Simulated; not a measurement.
{"formula": "Y2Pt2Au", "space_group": "P4/mbm", "property": "optical response and colour of a metal", "method": {"name": "r²SCAN", "program": "dft", "known_error": "In our tests on 21 metals, its reflectance near 633 nm missed the measured one by 4 percentage points in the median, but by 19 to 28 in copper, TiN and AuAl₂, and in an earlier test by 38 in VN."}, "notes": ["The spectrum is that of independent particles, without local fields or spin–orbit coupling. The free electrons' damping isn't calculated, but taken as 0.1 eV. The transitions between bands are smeared by 0.1 eV, and their lifetimes, which would smooth peaks and dips, are left out.", "A reflectance is a flat surface's at normal incidence, and the colour is that of its mirror reflection in daylight. They and ε are means over polarisations. The film is free-standing and has that mean ε, and the sunlight is AM1.5G. The sphere is far smaller than the wavelength, and a value for a range is a mean over photon energy.", "r²SCAN puts the filled d bands of Au too high, so any transitions from them begin too low, in a true metal by some tenths of an eV.", "The lowest plasmon is taken as the first energy at which ε₁ rises through zero with an ε₂ under 2, or under 5 if that zero is sharp. The strongest peak of energy loss can lie far higher. Over 8 eV ε₁ often grazes zero, so the plasmon can be many eV wide, and another zero could have counted. Its energy hasn't been tested against measurement."], "values": {"unscreened_plasma_energy_of_free_electrons_eV": 4.14, "least_unscreened_plasma_energy_over_polarisations_eV": 4.02, "polarisation_of_plasmon_and_onset": "none, as they are those of the mean ε", "lowest_plasmon_eV": 11.31, "interband_onset_eV": null, "reflectance_percent": {"450 nm": 47, "550 nm": 45, "633 nm": 48, "650 nm": 49}, "permittivity_at_633_nm": {"ε1": -1.9, "ε2": 12}, "interband_ε2": {"0.5 eV": 74, "0.75 eV": 52, "1 eV": 37, "1.25 eV": 23, "1.5 eV": 17, "2 eV": 11, "3 eV": 13, "5 eV": 7.7}, "plasmonic_quality_−ε1/ε2_at_633_nm": 0.17, "colour_CIELAB": {"L*": 74, "a*": 1, "b*": -1, "C*": 2}, "sunlight_absorbed_by_an_opaque_piece_percent": 41, "daylight_through_a_10_nm_film_percent": 34, "width_of_hyperbolic_range_eV": 0.0, "absorption_of_a_small_sphere_in_water_um2_per_um3": {"400 to 700 nm": 18, "700 to 1350 nm": 6.5}, "mean_interband_ε2_from_800_to_2500_nm": 39}, "structure": {"cell": {"a": 7.601, "c": 3.672}, "sites": [["Y", "4g", 0.1702, 0.6702, 0], ["Pt", "4h", 0.3686, 0.8686, 0.5], ["Au", "2b", 0, 0, 0.5]], "relaxed_in": "r²SCAN", "starting_structure": "a calculated one from the Alexandria database"}, "ground_state": {"method": "r²SCAN", "program": "dft", "energy_above_hull_meV_per_atom": 17, "magnetic_order": "none"}, "notes_on_the_results": {"notes": ["The free electrons' plasma energy is 4.14 eV (4.0 across c and 4.4 along c). The mean ε₁ first rises through zero at 2.08 eV, but with an ε₂ of 11 that is too damped to count as a plasmon. The lowest zero that is sharp, or has little loss, is the plasmon at 11.31 eV.", "Up to 8 eV, the mean ε₂ of the transitions between bands has a local peak of 15 at 2.5 eV. It is already over 1 at 0.3 eV, the lowest energy that is looked at, so no onset is given. A clear window, in which it stays under 1 just above the plasmon, is looked for only where the plasmon lies under 5 eV.", "At 633 nm, by axis, ε is −4.7 + 14i across c and 3.7 + 7.7i along c. Depending on the polarisation, it reflects 56% across c and 32% along c, a contrast of 24 points.", "The absorption of a small sphere of it in water has no strong, clear peak between 0.5 and 5 eV, but rises to 63 μm² per μm³ by 5 eV. The sphere's plasmon needs ε₁ near −3.5 and a small ε₂.", "From 1.85 eV to 3.57 eV, ε₁ is negative for one polarisation and positive for another, and that is the widest of several such stretches. But to count as hyperbolic it has to be larger in size than ε₂ in both, and no such range is 0.05 eV wide. Within that stretch it comes nearest at 1.93 eV, where ε is −5.0 + 14i across c and 2.8 + 7.7i along c."]}, "run_times": {"this_property": ["r²SCAN single point with independent-particle optics (10 atoms, 256 k-points, 181 bands, k·p interpolation between the k-points): 2.4 min on 4 vCPUs (AMD EPYC)."]}}